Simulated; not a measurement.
{"material": "amorphous SiO₂/largely crystalline HfO₂ with an oxide layer of Ca, at 3.6×10¹⁴ cations/cm²", "family": "thinner and thicker dipole layers between amorphous silica and largely crystalline hafnia", "design": {"dopant": "Ca", "codopant": null, "share": 50, "cations": 4}, "added_cations_1e14_per_cm2": {"Ca": 3.63}, "method": "Learned potentials made this structure. NEP89 quenched the two films, and PET-MAD relaxed them, and then, with every mass set to 25 u, melted the middle of the stack at 5000 K, held it at 3200 K for 4.5 ps, cooled it to 1400 K in 9 ps and then to 100 K, and relaxed it. r²SCAN at 500 eV (PAW, Γ point, dipole correction) then relaxed it for up to 12 steps, towards 0.12 eV/Å. Atoms tagged 0 stayed where the potentials put them, and those tagged 2 moved as one body. The undoped stacks' and crystalline oxides' values were calculated beforehand in the DFT code, with the same PAW files. A threshold shift is the vacuum step of a blank, which is the same stack with a layer of HfO₂, less this stack's. The blank's layer has as many cations as this one. What HSE06 adds to the blank is taken from a blank with eight. No cell was tested for whether bonds still join the silica to the hafnia.", "check_against_measurements": "At this dose the method failed its check. With La, Al and Y, mean shifts from the blank were 0.165 V off, where predicting no shift gives 0.166, though the three came out in the measured order. From the stack with no layer, which wasn't the check's zero, they were 0.05 V off. The measured values were interpolated or scaled from other doses, and the other elements and quantities are unchecked at this one. No measured shift was compared for Ca.", "limits": "There is no silicon channel, gate metal or fixed charge, and the layer was put at the interface by hand. The potentials have no explicit long-range electrostatics. PET-MAD's energies favour large dipoles more than r²SCAN's do, so it probably exaggerates differences between layers. The slab's free faces can set its gap. The melt's height is fixed by an assumed volume for each oxide, which the added thickness mostly repeats.", "note": "This is one small glass. Its step scatters from glass to glass by 0.6 to 1.2 V, depending on the layer, so only the mean of many is a prediction. A state's shares are as the DFT code divides it among the atoms, and another division would give other shares.", "zero_of_the_shifts": "The blank only adds HfO₂ to HfO₂, which should shift nothing, yet its vacuum step lies 0.21 ± 0.05 V from that of the stack with no layer, for an unknown cause. So the zero of these shifts is unsure by about that much, and those from the blank were mostly more negative than the measured ones.", "threshold_shift_of_all_cells_V": {"mean": -0.455, "standard_error": 0.08, "cells": 128, "mean_from_the_stack_with_no_layer": -0.241}, "r2SCAN": {"vacuum_step_hafnia_less_silica_eV": 0.523, "slab_gap_eV": 4.016, "highest_filled_state_shares": {"O": 0.95, "Si": 0.0, "Hf": 0.04, "Ca": 0.0}, "lowest_empty_state_shares": {"O": 0.73, "Si": 0.2, "Hf": 0.02, "Ca": 0.05}, "threshold_shift_V": -2.894, "largest_force_left_eV_per_angstrom": 0.098, "dopants": {"Ca": {"effective_coordination_number": 4.6, "oxygen_bond_angstrom": 2.286, "share_of_its_oxygens_on_Si": 0.52, "share_of_its_oxygens_on_Hf": 0.62}}, "Si_O_Si_bridges": 43, "oxygens_on_one_Si": 12, "O_O_bonds": 0}, "structure_from_the_learned_potentials": {"cell_angstrom": [10.5, 10.5, 28.0], "elements": "O O Si O Si Si Si O O O O Si O O O O O O O Si O Si O Si O Si Si O O Si O Si O O O O O Si O O Si O Si Si O O Si O O O O Si Si O O O Si O Si O O O O O O O O Si O Si Si O O O O O Hf O O Hf Hf Hf O O Hf O O O O O Hf O O Hf Hf Hf Hf O O O O O Hf O Hf O O O Hf O O O O O O O Hf Hf Hf Hf Hf O Hf Hf O O O O O O Hf O O Hf O O O Hf O O Hf O O O Ca O O Ca Ca Ca O O", "tags": "10101110010010010110101010010010010000111011101000000100111001110110001011212111111121122221121212111121122121122222111111212111111121111221111111111111", "positions_angstrom": [[3.396, 1.359, 10.054], [4.858, 1.587, 7.676], [5.112, 6.995, 9.52], [4.294, 5.002, 6.755], [2.273, 0.118, 15.104], [2.762, 0.902, 11.484], [4.488, 2.914, 13.2], [9.667, 4.363, 6.159], [8.791, 8.791, 8.303], [0.341, 4.984, 18.402], [9.619, 6.216, 7.823], [8.195, 3.984, 6.78], [4.642, 5.995, 10.724], [8.882, 0.385, 5.208], [7.023, 5.058, 6.424], [9.625, 4.596, 10.425], [2.601, 3.229, 5.943], [2.634, 9.767, 11.546], [8.144, 2.428, 10.738], [2.325, 1.642, 6.044], [10.426, 2.511, 13.684], [7.65, 1.052, 6.054], [7.403, 8.398, 12.408], [9.894, 7.629, 8.559], [2.924, 7.343, 13.094], [5.708, 5.776, 7.012], [1.197, 8.036, 6.283], [9.971, 7.275, 10.189], [0.794, 8.129, 7.881], [0.125, 5.529, 6.729], [5.972, 8.26, 10.057], [8.999, 10.402, 8.308], [2.305, 1.253, 7.647], [4.775, 3.588, 11.574], [0.942, 1.291, 5.301], [7.701, 0.554, 7.606], [5.988, 5.991, 8.599], [3.509, 1.893, 8.554], [6.901, 0.076, 11.09], [4.942, 8.938, 12.306], [0.254, 1.189, 12.886], [0.524, 9.231, 5.431], [6.346, 9.065, 11.44], [3.346, 8.847, 12.699], [0.982, 0.11, 13.837], [8.339, 3.732, 8.377], [10.158, 5.905, 11.235], [3.242, 3.494, 8.563], [4.696, 9.592, 7.12], [5.389, 7.23, 6.35], [7.774, 2.646, 6.001], [4.857, 0.524, 6.419], [4.173, 8.086, 7.028], [6.984, 4.688, 10.516], [3.883, 7.493, 8.521], [3.593, 0.827, 5.435], [8.252, 3.868, 9.997], [2.052, 1.684, 15.591], [5.737, 4.908, 11.518], [1.544, 5.079, 7.389], [6.196, 0.616, 5.52], [9.312, 0.536, 12.324], [1.24, 1.505, 11.586], [9.264, 6.226, 12.551], [0.556, 6.672, 5.662], [9.237, 0.295, 9.832], [1.188, 5.731, 11.609], [10.387, 0.167, 5.788], [2.803, 8.039, 6.167], [2.924, 4.26, 7.158], [8.32, 0.877, 11.038], [10.269, 0.291, 7.398], [5.04, 2.862, 19.69], [8.594, 0.897, 19.914], [6.052, 4.571, 20.968], [4.192, 1.496, 17.876], [1.778, 6.318, 21.945], [5.692, 4.176, 16.598], [3.77, 10.302, 16.154], [1.965, 5.971, 17.921], [6.657, 2.91, 15.222], [2.382, 5.684, 14.354], [3.243, 7.738, 18.056], [8.521, 7.923, 19.934], [9.463, 1.069, 21.723], [8.377, 3.991, 15.248], [6.164, 2.65, 13.344], [6.051, 1.071, 20.976], [8.249, 2.819, 22.07], [3.107, 8.069, 21.907], [6.94, 6.324, 20.35], [4.489, 2.666, 14.943], [3.505, 4.64, 18.138], [1.778, 9.815, 21.949], [3.948, 8.103, 20.03], [6.941, 2.82, 20.35], [10.455, 8.325, 16.394], [8.247, 6.313, 22.065], [5.454, 8.388, 16.651], [6.868, 1.156, 16.267], [9.876, 2.328, 16.9], [4.186, 6.463, 15.412], [9.465, 4.569, 21.71], [0.408, 5.038, 14.557], [3.391, 8.263, 16.187], [3.103, 1.067, 21.896], [0.026, 2.811, 21.007], [1.586, 9.441, 16.015], [6.941, 9.821, 20.353], [8.572, 4.811, 19.918], [2.528, 6.292, 20.042], [8.246, 9.815, 22.076], [0.025, 6.317, 21.009], [0.025, 9.815, 21.018], [6.05, 8.071, 20.977], [0.738, 4.564, 22.783], [4.083, 4.553, 20.136], [3.965, 1.138, 20.084], [5.893, 6.28, 16.904], [9.555, 6.519, 18.768], [5.452, 10.431, 17.274], [9.454, 6.436, 16.689], [9.463, 8.069, 21.719], [9.037, 5.937, 14.646], [3.105, 4.571, 21.895], [5.063, 6.348, 19.401], [9.702, 7.886, 14.584], [9.5, 9.889, 17.0], [2.672, 9.828, 20.133], [3.657, 1.556, 12.654], [0.525, 3.091, 15.468], [4.97, 9.829, 19.29], [0.738, 1.069, 22.792], [8.558, 0.925, 17.803], [1.754, 6.903, 16.013], [7.126, 6.422, 15.424], [0.565, 7.666, 18.305], [1.777, 2.816, 21.943], [0.736, 8.063, 22.79], [7.398, 6.224, 18.27], [3.795, 3.118, 16.764], [7.469, 2.624, 18.449], [2.187, 4.246, 16.077], [2.628, 2.792, 20.116], [2.736, 4.42, 10.983], [3.257, 4.161, 13.374], [7.18, 10.007, 18.336], [9.581, 8.566, 12.523], [8.688, 4.138, 17.573], [5.864, 7.345, 13.86], [6.133, 5.488, 12.911], [3.238, 9.638, 14.09]]}, "structure_after_r2SCAN": {"cell_angstrom": [10.5, 10.5, 28.0], "elements": "O O Si O Si Si Si O O O O Si O O O O O O O Si O Si O Si O Si Si O O Si O Si O O O O O Si O O Si O Si Si O O Si O O O O Si Si O O O Si O Si O O O O O O O O Si O Si Si O O O O O Hf O O Hf Hf Hf O O Hf O O O O O Hf O O Hf Hf Hf Hf O O O O O Hf O Hf O O O Hf O O O O O O O Hf Hf Hf Hf Hf O Hf Hf O O O O O O Hf O O Hf O O O Hf O O Hf O O O Ca O O Ca Ca Ca O O", "tags": "10101110010010010110101010010010010000111011101000000100111001110110001011212111111121122221121212111121122121122222111111212111111121111221111111111111", "positions_angstrom": [[3.456, 1.409, 10.06], [4.858, 1.587, 7.676], [5.166, 7.066, 9.51], [4.294, 5.002, 6.755], [2.376, 0.51, 14.877], [2.713, 1.052, 11.468], [4.452, 3.081, 13.163], [9.667, 4.363, 6.159], [8.791, 8.791, 8.303], [0.409, 5.669, 18.267], [9.619, 6.216, 7.823], [8.195, 3.984, 6.78], [4.855, 6.175, 10.843], [8.882, 0.385, 5.208], [7.023, 5.058, 6.424], [9.689, 4.718, 10.365], [2.601, 3.229, 5.943], [2.554, 9.921, 11.462], [8.236, 2.547, 10.716], [2.325, 1.642, 6.044], [10.381, 2.818, 13.532], [7.65, 1.052, 6.054], [7.383, 8.455, 12.146], [9.894, 7.629, 8.559], [3.129, 7.427, 12.802], [5.708, 5.776, 7.012], [1.197, 8.036, 6.283], [9.995, 7.372, 10.161], [0.794, 8.129, 7.881], [0.125, 5.529, 6.729], [5.943, 8.44, 9.88], [8.999, 10.402, 8.308], [2.305, 1.253, 7.647], [4.767, 3.656, 11.459], [0.942, 1.291, 5.301], [7.701, 0.554, 7.606], [5.988, 5.991, 8.599], [3.509, 1.893, 8.554], [6.917, 0.247, 10.978], [4.944, 9.232, 12.144], [0.248, 1.471, 12.796], [0.524, 9.231, 5.431], [6.333, 9.246, 11.27], [3.359, 8.984, 12.537], [1.05, 0.402, 13.679], [8.339, 3.732, 8.377], [10.192, 6.025, 11.206], [3.242, 3.494, 8.563], [4.696, 9.592, 7.12], [5.389, 7.23, 6.35], [7.774, 2.646, 6.001], [4.857, 0.524, 6.419], [4.173, 8.086, 7.028], [7.068, 4.794, 10.54], [3.883, 7.493, 8.521], [3.593, 0.827, 5.435], [8.318, 3.972, 9.985], [2.078, 2.063, 15.238], [5.799, 4.905, 11.529], [1.544, 5.079, 7.389], [6.196, 0.616, 5.52], [9.338, 0.708, 12.278], [1.228, 1.752, 11.46], [9.258, 6.42, 12.449], [0.556, 6.672, 5.662], [9.257, 0.326, 9.82], [1.224, 5.897, 11.536], [10.387, 0.167, 5.788], [2.803, 8.039, 6.167], [2.924, 4.26, 7.158], [8.352, 1.001, 10.998], [10.269, 0.291, 7.398], [5.117, 3.574, 19.262], [8.666, 1.488, 19.685], [6.103, 5.257, 20.744], [4.176, 1.972, 17.643], [1.828, 7.003, 21.721], [5.851, 4.768, 16.425], [3.977, 10.832, 15.668], [2.01, 6.71, 17.821], [6.696, 3.475, 14.921], [2.468, 5.981, 14.286], [3.275, 8.44, 17.887], [8.566, 8.603, 19.716], [9.513, 1.754, 21.499], [8.444, 4.504, 15.081], [6.083, 2.596, 13.246], [6.101, 1.756, 20.751], [8.299, 3.504, 21.845], [3.158, 8.755, 21.682], [6.991, 7.009, 20.126], [4.56, 3.224, 14.886], [3.568, 5.393, 17.933], [1.828, 10.5, 21.724], [4.026, 8.795, 19.82], [6.992, 3.505, 20.126], [10.531, 8.939, 16.116], [8.297, 6.998, 21.841], [5.524, 8.935, 16.552], [6.931, 1.815, 16.109], [10.023, 2.858, 16.747], [4.32, 6.934, 15.256], [9.515, 5.255, 21.486], [0.514, 5.422, 14.445], [3.53, 8.769, 15.969], [3.154, 1.752, 21.672], [0.077, 3.496, 20.782], [1.739, 9.994, 16.0], [6.992, 10.506, 20.129], [8.603, 5.472, 19.706], [2.598, 6.976, 19.852], [8.297, 10.5, 21.852], [0.076, 7.002, 20.785], [0.075, 10.5, 20.794], [6.101, 8.756, 20.753], [0.788, 5.25, 22.559], [4.154, 5.237, 19.928], [4.031, 1.798, 19.859], [6.027, 6.886, 16.669], [9.579, 7.183, 18.553], [5.505, 11.015, 17.027], [9.522, 7.022, 16.485], [9.513, 8.755, 21.494], [9.137, 6.399, 14.546], [3.156, 5.256, 21.671], [5.124, 7.026, 19.202], [9.934, 8.302, 14.295], [9.465, 10.475, 16.573], [2.743, 10.532, 19.92], [3.559, 1.705, 12.688], [0.677, 3.46, 15.269], [5.049, 10.496, 19.084], [0.788, 1.755, 22.568], [8.616, 1.507, 17.563], [1.888, 7.386, 15.82], [7.207, 7.008, 15.132], [0.573, 8.351, 18.061], [1.827, 3.501, 21.719], [0.787, 8.749, 22.566], [7.477, 6.896, 18.056], [4.054, 3.787, 16.783], [7.62, 3.248, 18.275], [2.381, 4.596, 15.873], [2.728, 3.481, 19.899], [2.679, 4.471, 10.994], [3.224, 4.369, 13.203], [7.236, 10.622, 18.101], [9.588, 8.776, 12.248], [8.891, 4.694, 17.391], [5.785, 7.342, 13.473], [6.171, 5.248, 13.038], [3.086, 9.657, 13.958]]}, "run_times": ["melt and quench of 2 cells with the learned potential PET-MAD, 64 runs (152 atoms): 1,801 to 5,402 s each on 4 vCPUs (AMD EPYC, Intel Xeon).", "r²SCAN relaxation, 128 runs (152 atoms): 85 to 883 s each on 16 vCPUs (AMD EPYC, Intel Xeon).", "HSE06 single point, 4 runs (152 atoms): 352 to 643 s each on 16 vCPUs (AMD EPYC, Intel Xeon)."]}